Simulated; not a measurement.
{"title": "Co-reactant's ligand exchange, on amorphous SiO₂ with 4.1 OH per nm²: first SiH₂(NMe₂)₂ binds at O–H and loses NMe₂ as HNMe₂; and in this step H₂O replaces the grafted group's NMe₂ with OH, releasing HNMe₂", "sort": "co-reactant's ligand exchange", "process": "Steps of this sort occur in a co-reactant's half-cycle of atomic layer deposition. These molecules and this surface are one of many combinations that were calculated for comparison, and need not be a working process.", "equation": "O–SiH₂(NMe₂)* + H₂O → O–SiH₂(OH)* + HNMe₂", "notation": "A star marks what is bound to the surface. The atoms before a grafted atom count the surface's hydrogens that its ligands have taken, and it may be bonded to more. NMe₂ is dimethylamido.", "surface": "amorphous SiO₂ with 4.1 OH per nm², carrying the product of O–H* + SiH₂(NMe₂)₂ → O–SiH₂(NMe₂)* + HNMe₂. Its Si atom is bonded to one O of the face's own", "molecules": ["SiH₂(NMe₂)₂, bis(dimethylamino)silane", "H₂O, water", "HNMe₂, dimethylamine"], "series": [{"series": "on several surfaces: first SiH₂(NMe₂)₂ binds at X–H and loses NMe₂ as HNMe₂; and in this step H₂O replaces the grafted group's NMe₂ with OH, releasing HNMe₂", "what_changes": "the surface", "here": "amorphous SiO₂ with 4.1 OH per nm²"}, {"series": "on amorphous SiO₂ with 4.1 OH per nm²: first SiH₂L₂ binds at O–H and loses L as HL; and in this step H₂O replaces the grafted group's L with OH, releasing HL", "what_changes": "the ligand L", "here": "NMe₂"}, {"series": "on amorphous SiO₂ with 4.1 OH per nm²: first a precursor of Si binds at O–H and loses NMe₂ as HNMe₂; and in this step H₂O replaces the grafted group's NMe₂ with OH, releasing HNMe₂", "what_changes": "the rest of the precursor", "here": "SiH₂(NMe₂)₂"}], "method": {"slab": "The slab was cut from a glass that the learned potential PET-MAD-S 1.6 quenched from the melt, and that r²SCAN+rVV10 relaxed to zero stress. Its lower part is held, and the cut bonds there are capped with H or OH. That potential chose which silanols to condense, and annealed the top, and r²SCAN+rVV10 then chose among several forms. This is one patch of 1.5 nm² of one glass, whose sites differ from each other and from other patches'. It has strained small rings, and hollows about 5 Å deep. For this record DFT relaxed all but the 34 held atoms of the slab's 112 (Si₃₀C₂H₁₉NO₆₀), in a periodic cell of 12.05 by 12.04 Å at 91° (1.45 nm²) that is 27.5 Å high. Any DFT that went into making the slab beforehand, as for its lattice constants, was done in our DFT code, another plane-wave PAW code.", "dft": "Plane-wave PAW DFT in VASP 6.6.1, with a cutoff of 500 eV, the Γ point alone, Gaussian smearing of 0.01 eV and a dipole correction. Each gas is one molecule in a box, at the same cutoff. The PAW datasets are VASP's C_GW_new, H_GW, N_GW_new, O_GW_new and Si, whose projectors are applied in real space on slabs. Structures were converged on r²SCAN+rVV10's own forces, to 0.03 eV/Å unless a doubt says otherwise, by our optimiser, in which a learned potential only chooses the next point. Each energy is then a single point from a fresh start, with its total moment held at a whole number. Where a closed shell on a slab had orbitals that polarise easily, or a narrow gap, a start with opposed moments was tried too, and a triplet if that won, if the gap was narrow or, in r²SCAN+rVV10, if one atom had filled and empty levels close together. A molecule with a small gap was tried at other total moments. Other methods began from r²SCAN+rVV10's moments, and on a slab kept an open shell's total. The lowest state is given, and that search can miss a lower one. The values in HSE06-D3(BJ), rev-vdW-DF2 and RPBE are such single points on r²SCAN+rVV10's structures, and not those methods' own minima or saddles. RPBE has no dispersion term, so can put a state that dispersion binds, as it does a large adsorbed molecule, far too high. Short launches in RPBE start each run, seed its spins, and print the charges of r²SCAN+rVV10's orbitals, which they then hold still. Their energies and forces, of which VASP can warn, aren't used.", "search": "Paths were searched with the potential PET-MAD (PET-MAD-S 1.6, learned from r²SCAN without spin), with D3(BJ) added. From 2 choices of reacting atoms it relaxed 207 poses with the bonds half made, tried to climb from 32 of them to saddles, and drove the bonds from 20 other starts, and found 46 paths, repeats included. The choices were of these sorts: at the grafted Si, with the molecule's hydrogen going straight to the NMe₂; at the grafted Si, with the molecule's proton passed on by an OH bonded to one Si. A second learned potential made 158 further searches for saddles and relaxed 200 poses of the adsorbed gas. 8 of the lowest paths were then tried in DFT. The record gives one that runs downhill from the gas if there is one, and otherwise the lowest, preferring those without side reactions. Each saddle has a negative curvature in DFT, and was followed down on both sides. A lower path, or another reaction altogether, may exist. Any barrier between the gas and the path's start wasn't searched for in DFT.", "clusters": "A value “on a cluster” is the slab's in HSE06-D3(BJ), plus the named method's less HSE06-D3(BJ)'s on C2H15NO3Si2, which is cut from each structure around the reacting atoms, with H on its 4 cut bonds. A gas is its own cluster. Those runs are PySCF's, all-electron and scalar-relativistic (X2C), with density fitting and no counterpoise correction. The functionals are in x2c-TZVPPall with added diffuse functions, and the VV10 and rVV10 terms are evaluated on densities that were converged without them. CCSD(T) is on restricted Hartree–Fock orbitals in x2c-TZVPPall, with a frozen core, and without the empty natural orbitals that MP2 and HSE06 hardly fill. MP2 adds those orbitals and the step to x2c-QZVPPall with diffuse functions, without extrapolating. Whatever the cluster leaves out, such as most of a molecule's binding by dispersion, stays the hybrid's. As a test of the cut, the change from r²SCAN+rVV10 to HSE06-D3(BJ) in the barrier differs by 0.01 eV between cluster and slab, or 3% of that value. In six other cases, ωB97M-V's values on a cluster lay a mean 0.07 eV (6%) from its values on the whole slab in our DFT code, mostly binding more, and 0.19 eV (25%) for one adsorption.", "zero_point_terms": "They are harmonic, from the vibrations of 19 atoms at and around the reacting bonds, with all the others held. Each is for r²SCAN+rVV10's own states, and needn't suit a method whose value is between others. DFT's are from central differences of 0.03 Å, which soften the turning of an X–H, so that a free H₂'s or HF's reads up to about 200i cm⁻¹. "}, "known_errors": ["This sort of step missed our check against measurements. Against 4 measured apparent activation energies, of silanes with silica's OH and of water with Al–CH₃, with zero-point terms added, r²SCAN+rVV10 was off by 0.27 eV on average (31% of their mean size), and too low in 2. On the same structures the error was 0.26 eV (30%) in HSE06-D3(BJ), 0.28 eV (33%) in rev-vdW-DF2, 0.48 eV (56%) in RPBE. Of 5 differences over 0.3 eV between those cases, r²SCAN+rVV10 had the right sign in 3, and was off by 0.45 eV (55%) on average. One reference was measured in supercritical CO₂, and one is our slope through two measured rates. No barrier of a metal precursor, or on a nitride, was checked. As a rough test of energies, one molecule's ligand exchanges in r²SCAN+rVV10 released this share of a whole cycle's measured heat, which includes the film's condensation: 72% for Al₂O₃. These checks, and any counts of repeated searches, are from calculations in our DFT code, another code. On our DFT code's structures for 81 cases, VASP's barriers and energies differed from that code's by a mean 0.016 eV in r²SCAN+rVV10 (1.4% of their mean size), by 0.009 eV or less in HSE06-D3(BJ) and RPBE (under 1%), and by 0.031 eV in rev-vdW-DF2 (3%). In the 38 quickest of 64 cases that were repeated whole, r²SCAN+rVV10's values differed by a median 0.013 eV (1%). But three of those searches ended with another path or site, and had values up to fourfold, or 1.5 eV, apart.", "In 97 random steps of this kind, searched with one potential, a second search with twice the tries found a path more than 0.1 eV lower, or one with no barrier, in 16, where barriers averaged 0.9 eV. Three slower ones hadn't ended, and neither search can find a mechanism that wasn't among its routes.", "In our DFT code, a finer k-mesh moved barriers and reaction energies by under 0.01 eV on average (under 1%), and by 0.17 eV at most.", "Energies are electronic ones, extrapolated to no smearing, with no zero-point, thermal or entropy terms and no spin–orbit coupling. They hold for this slab and coverage, and the slab's size wasn't varied for this case."], "reacting_bonds": {"site_and_mechanism": "at the grafted Si, with the molecule's proton passed on by an OH bonded to one Si", "bonds_to_form": ["Si101–O113", "H114–O99", "H100–N105"], "bonds_to_break": ["O113–H114", "O99–H100"], "bonds_free_to_break_or_stay": ["Si101–N105"]}, "outcome": "Two saddles were found on the path. The path's largest rise is from intermediate 2 to the products apart.", "values": [{"quantity": "barrier", "definition": "The energy of saddle 1 less that of the adsorbed complex. It's the path's largest rise from a minimum to a later saddle. The path itself starts 0.22 eV above the latter, and no barrier between those two was calculated.", "eV": {"r²SCAN+rVV10": 0.3, "CCSD(T) on a cluster": 0.4, "HSE06-D3(BJ)": 0.43, "rev-vdW-DF2": 0.32, "RPBE": 0.38, "ωB97M-V on a cluster": 0.39}, "agreement": "The slab's 3 methods with dispersion span 0.13 eV, or 43% of r²SCAN+rVV10's value.", "zero_point_term_to_add_eV": {"r²SCAN+rVV10": -0.08}}, {"quantity": "saddle's energy from the gas", "definition": "The energy of saddle 1 less that of the reactants apart. It's negative where the saddle lies below the gas's level.", "eV": {"r²SCAN+rVV10": -0.26, "CCSD(T) on a cluster": -0.11, "HSE06-D3(BJ)": -0.12, "rev-vdW-DF2": -0.19, "RPBE": 0.22, "ωB97M-V on a cluster": -0.14}, "agreement": "The slab's 3 methods with dispersion agree on the sign, and span 0.14 eV, or 54% of r²SCAN+rVV10's value. RPBE, without dispersion, has the opposite sign to r²SCAN+rVV10.", "zero_point_term_to_add_eV": {"r²SCAN+rVV10": 0.04}}, {"quantity": "reverse barrier", "definition": "The energy of saddle 1 less that of intermediate 2. It's the largest such rise on the way back from the path's end. In RPBE, another of the path's saddles or minima gives a larger value, which is the one given.", "eV": {"r²SCAN+rVV10": 0.63, "CCSD(T) on a cluster": 0.74, "HSE06-D3(BJ)": 0.68, "rev-vdW-DF2": 0.55, "RPBE": 0.67, "ωB97M-V on a cluster": 0.73}, "agreement": "The slab's 3 methods with dispersion span 0.13 eV, or 21% of r²SCAN+rVV10's value.", "zero_point_term_to_add_eV": {"r²SCAN+rVV10": -0.17}}, {"quantity": "largest rise", "definition": "Each method's own largest rise from one state to a later one, between the reactants and the products, among the states that it calculated. In r²SCAN+rVV10 it's from intermediate 2 to the products apart.", "eV": {"r²SCAN+rVV10": 0.57, "CCSD(T) on a cluster": 0.54, "HSE06-D3(BJ)": 0.52, "rev-vdW-DF2": 0.5, "RPBE": 0.38, "ωB97M-V on a cluster": 0.55}, "agreement": "The slab's 3 methods with dispersion span 0.07 eV, or 12% of r²SCAN+rVV10's value.", "zero_point_term_to_add_eV": {"r²SCAN+rVV10": -0.1}}, {"quantity": "adsorption energy", "definition": "The energy of the adsorbed complex less that of the reactants apart. It's negative where the gas binds, before it reacts. Only places near the reacting sites were searched.", "eV": {"r²SCAN+rVV10": -0.56, "CCSD(T) on a cluster": -0.51, "HSE06-D3(BJ)": -0.55, "rev-vdW-DF2": -0.5, "RPBE": -0.16, "ωB97M-V on a cluster": -0.53}, "agreement": "The slab's 3 methods with dispersion agree on the sign, and span 0.06 eV, or 11% of r²SCAN+rVV10's value. RPBE, without dispersion, has the same sign as r²SCAN+rVV10.", "zero_point_term_to_add_eV": {"r²SCAN+rVV10": 0.12}}, {"quantity": "reaction energy", "definition": "The energy of the products apart less that of the reactants apart. It's negative where the step releases energy. The surface after was relaxed from this path's end, and may not be in its lowest form.", "eV": {"r²SCAN+rVV10": -0.33, "CCSD(T) on a cluster": -0.31, "HSE06-D3(BJ)": -0.28, "rev-vdW-DF2": -0.24, "RPBE": -0.59, "ωB97M-V on a cluster": -0.32}, "agreement": "The slab's 3 methods with dispersion agree on the sign, and span 0.09 eV, or 27% of r²SCAN+rVV10's value. RPBE, without dispersion, has the same sign as r²SCAN+rVV10.", "zero_point_term_to_add_eV": {"r²SCAN+rVV10": 0.11}}, {"quantity": "reaction energy before anything leaves", "definition": "The energy of the path's end less that of the reactants apart.", "eV": {"r²SCAN+rVV10": -0.78, "CCSD(T) on a cluster": -0.79, "HSE06-D3(BJ)": -0.78, "rev-vdW-DF2": -0.7, "RPBE": -0.44, "ωB97M-V on a cluster": -0.8}, "agreement": "The slab's 3 methods with dispersion agree on the sign, and span 0.08 eV, or 10% of r²SCAN+rVV10's value. RPBE, without dispersion, has the same sign as r²SCAN+rVV10.", "zero_point_term_to_add_eV": {"r²SCAN+rVV10": 0.13}}, {"quantity": "desorption energy of what leaves", "definition": "The energy of the products apart less that of the path's end. It includes the surface's relaxation afterwards, and no barrier to it was searched for.", "eV": {"r²SCAN+rVV10": 0.45, "CCSD(T) on a cluster": 0.48, "HSE06-D3(BJ)": 0.5, "rev-vdW-DF2": 0.46, "RPBE": -0.15, "ωB97M-V on a cluster": 0.48}, "agreement": "The slab's 3 methods with dispersion agree on the sign, and span 0.05 eV, or 11% of r²SCAN+rVV10's value. RPBE, without dispersion, has the opposite sign to r²SCAN+rVV10.", "zero_point_term_to_add_eV": {"r²SCAN+rVV10": -0.02}}], "rate_constants": {"about": "log₁₀ of rates in s⁻¹ over one saddle at one site, by harmonic transition-state theory. Each takes its method's energies, and r²SCAN+rVV10's quantum vibrations of the atoms that the zero-point terms cover, with those under 50 cm⁻¹ raised to that. The spread is that of the methods with dispersion. It isn't the whole error, since tunnelling, other paths, anharmonic motion and the other atoms' entropy are left out. None is given where a barrier is too low for the theory, or from a molecule that the method binds by under 3kT. They haven't been checked against measurements, and aren't rates of growth or etching.", "tables": [{"of": "From the gas over saddle 1. It's for a free site and an ideal gas at 1 Torr, and holds while adsorbed molecules mostly desorb again. None is given where they would mostly fill the site.", "rates": [{"celsius": 100, "log10_per_second": {"r²SCAN+rVV10": null, "CCSD(T) on a cluster": 3.2, "HSE06-D3(BJ)": 3.4, "rev-vdW-DF2": 4.3, "RPBE": -1.3, "ωB97M-V on a cluster": 3.6}}, {"celsius": 200, "log10_per_second": {"r²SCAN+rVV10": 4.6, "CCSD(T) on a cluster": 3.0, "HSE06-D3(BJ)": 3.2, "rev-vdW-DF2": 3.8, "RPBE": -0.5, "ωB97M-V on a cluster": 3.3}, "spread_in_decades": 1.6}, {"celsius": 300, "log10_per_second": {"r²SCAN+rVV10": 4.2, "CCSD(T) on a cluster": 2.9, "HSE06-D3(BJ)": 3.0, "rev-vdW-DF2": 3.6, "RPBE": 0.0, "ωB97M-V on a cluster": 3.2}, "spread_in_decades": 1.3}, {"celsius": 400, "log10_per_second": {"r²SCAN+rVV10": 4.0, "CCSD(T) on a cluster": 2.8, "HSE06-D3(BJ)": 2.9, "rev-vdW-DF2": 3.4, "RPBE": 0.3, "ωB97M-V on a cluster": 3.1}, "spread_in_decades": 1.2}]}, {"of": "From the adsorbed complex over saddle 1. The molecule can desorb instead, so this doesn't rank gases by how readily they react. Another stretch of the step rises by more than this barrier, so the whole step can be slower.", "rates": [{"celsius": 100, "log10_per_second": {"r²SCAN+rVV10": 9.2, "CCSD(T) on a cluster": 7.8, "HSE06-D3(BJ)": 7.5, "rev-vdW-DF2": 9.0, "RPBE": null, "ωB97M-V on a cluster": 7.9}, "spread_in_decades": 1.7}, {"celsius": 200, "log10_per_second": {"r²SCAN+rVV10": 9.9, "CCSD(T) on a cluster": 8.7, "HSE06-D3(BJ)": 8.5, "rev-vdW-DF2": 9.7, "RPBE": null, "ωB97M-V on a cluster": 8.9}, "spread_in_decades": 1.4}, {"celsius": 300, "log10_per_second": {"r²SCAN+rVV10": 10.3, "CCSD(T) on a cluster": 9.4, "HSE06-D3(BJ)": 9.2, "rev-vdW-DF2": 10.1, "RPBE": null, "ωB97M-V on a cluster": 9.5}, "spread_in_decades": 1.1}, {"celsius": 400, "log10_per_second": {"r²SCAN+rVV10": 10.6, "CCSD(T) on a cluster": 9.8, "HSE06-D3(BJ)": 9.6, "rev-vdW-DF2": 10.4, "RPBE": null, "ωB97M-V on a cluster": 9.9}, "spread_in_decades": 1.0}]}, {"of": "Backwards from intermediate 2 over saddle 1. The molecule can desorb instead, so this doesn't rank gases by how readily they react. In RPBE another saddle or minimum gives a larger rise, so there the step is probably slower.", "rates": [{"celsius": 100, "log10_per_second": {"r²SCAN+rVV10": 6.8, "CCSD(T) on a cluster": 5.4, "HSE06-D3(BJ)": 6.2, "rev-vdW-DF2": 8.0, "RPBE": null, "ωB97M-V on a cluster": 5.5}, "spread_in_decades": 2.6}, {"celsius": 200, "log10_per_second": {"r²SCAN+rVV10": 8.3, "CCSD(T) on a cluster": 7.2, "HSE06-D3(BJ)": 7.8, "rev-vdW-DF2": 9.2, "RPBE": null, "ωB97M-V on a cluster": 7.3}, "spread_in_decades": 2.0}, {"celsius": 300, "log10_per_second": {"r²SCAN+rVV10": 9.3, "CCSD(T) on a cluster": 8.4, "HSE06-D3(BJ)": 8.9, "rev-vdW-DF2": 10.0, "RPBE": null, "ωB97M-V on a cluster": 8.4}, "spread_in_decades": 1.6}, {"celsius": 400, "log10_per_second": {"r²SCAN+rVV10": 10.0, "CCSD(T) on a cluster": 9.2, "HSE06-D3(BJ)": 9.6, "rev-vdW-DF2": 10.6, "RPBE": null, "ωB97M-V on a cluster": 9.3}, "spread_in_decades": 1.4}]}]}, "notes": ["O113–H114 parted between intermediate 1 and intermediate 2, along a rough scan that rose by 0.03 eV at most and stayed below the highest saddle.", "Where two minima follow each other on the path, the saddle between them wasn't located. They can differ in conformation or in bonding.", "A separate search over sites and conformers found no product of this equation alone that lies more than 0.05 eV below this path's.", "HSE06-D3(BJ)'s exact exchange is on VASP's coarser grid (PRECFOCK = Fast). "], "states": {"about": "All of these are r²SCAN+rVV10's, unless a key names another method. An atom's number is its place in the cell, and a bonded neighbour is any atom within about 1.3 times the sum of the covalent radii, which at a saddle can be a mere contact. Energies count from the surface before the step, with any arriving gas far away. An imaginary wavenumber is from DFT's curvature along a direction that the optimiser's model gave, so its size is roughly a lower limit. Stiff vibrations are the harmonic ones above 1300 cm⁻¹, of the atoms around the reacting bonds alone. A slab's gap and edges are those of the whole thin slab at its k-points, surface states and underside included, so they aren't the material's own. Where a molecule has no bound empty level, its LUMO is a state of its box. The dipole is the whole cell's, and is positive where its positive end is on top. Bader's charges are from VASP's smooth valence density, in basins that critic2 found, and in tests lay up to 0.23 e from those of our DFT code (about 6% of Si's, and 10% of H's). ", "in_order": [{"state": "the surface before the step", "is": "a minimum", "lengths_Å": {"H100–N105": 1.65, "O99–H100": 1.02, "Si101–N105": 1.76}, "bonded_neighbours_Å": {"O99": "H100 1.02, Si79 1.61", "H100": "O99 1.02", "Si101": "H102 1.48, H103 1.48, O92 1.63, N105 1.76", "N105": "C106 1.47, C104 1.48, Si101 1.76"}, "bader_charges_e": {"O99": -1.51, "H100": 0.67, "Si101": 2.88, "N105": -1.5}, "gap_eV": {"r²SCAN+rVV10": 5.07, "HSE06-D3(BJ)": 5.97}, "band_edges_from_the_vacuum_eV": {"r²SCAN+rVV10": {"highest_filled": -6.82, "lowest_empty": -1.75}, "HSE06-D3(BJ)": {"highest_filled": -7.51, "lowest_empty": -1.55}}, "dipole_e_Å": -0.37}, {"state": "the arriving gas", "is": "a molecule of H₂O", "lengths_Å": {"O113–H114": 0.96}, "stiff_vibrations_per_cm": [1629, 3778, 3882], "bonded_neighbours_Å": {"O113": "H114 0.96, H115 0.96", "H114": "O113 0.96"}, "bader_charges_e": {"O113": -1.25, "H114": 0.62}, "homo_lumo_gap_eV": {"r²SCAN+rVV10": 7.19, "HSE06-D3(BJ)": 7.95}}, {"state": "the adsorbed complex", "is": "a minimum off the path, the lowest that was found with the gas whole, which may lie at another site", "energy_eV": -0.56, "lengths_Å": {"O113–H114": 0.96, "O113–H100": 1.62, "H115–O92": 1.9}, "bonded_neighbours_Å": {"O92": "Si71 1.62, Si101 1.68", "H100": "O99 1.00", "O113": "H114 0.96, H115 0.97", "H114": "O113 0.96", "H115": "O113 0.97"}, "bader_charges_e": {"O92": -1.64, "H100": 0.7, "O113": -1.29, "H114": 0.64, "H115": 0.67, "sum over the atoms from the gas": 0.02}, "gap_eV": {"r²SCAN+rVV10": 3.93, "HSE06-D3(BJ)": 4.82}, "dipole_e_Å": -0.59}, {"state": "the path's start", "is": "a minimum", "energy_eV": -0.34, "lengths_Å": {"Si101–O113": 3.06, "H114–O99": 3.63, "H100–N105": 1.69, "O113–H114": 0.96, "O99–H100": 1.01, "Si101–N105": 1.76}}, {"state": "saddle 1", "is": "a saddle", "energy_eV": -0.26, "lengths_Å": {"Si101–O113": 2.92, "H114–O99": 2.55, "H100–N105": 1.28, "O113–H114": 0.96, "O99–H100": 1.21, "Si101–N105": 1.8}, "angles_deg": {"H114–O113–Si101": 125, "N105–Si101–O113": 75, "O113–H114–O99": 112, "H100–O99–H114": 76, "O99–H100–N105": 169, "Si101–N105–H100": 122}, "imaginary_wavenumber_per_cm": 559, "bonded_neighbours_Å": {"O99": "H100 1.21, Si79 1.60", "H100": "O99 1.21, N105 1.28", "Si101": "H102 1.46, H103 1.48, O92 1.62, N105 1.80", "N105": "H100 1.28, C106 1.48, C104 1.49, Si101 1.80", "O113": "H114 0.96, H115 0.97", "H114": "O113 0.96"}, "bader_charges_e": {"O99": -1.51, "H100": 0.6, "Si101": 2.9, "N105": -1.46, "O113": -1.31, "H114": 0.65}, "gap_eV": {"r²SCAN+rVV10": 5.73, "HSE06-D3(BJ)": 6.71}, "dipole_e_Å": -0.28}, {"state": "intermediate 1", "is": "a minimum", "energy_eV": -0.31, "lengths_Å": {"Si101–O113": 2.76, "H114–O99": 2.08, "H100–N105": 1.09, "O113–H114": 0.97, "O99–H100": 1.56, "Si101–N105": 1.84}}, {"state": "intermediate 2", "is": "a minimum", "energy_eV": -0.9, "lengths_Å": {"Si101–O113": 1.69, "H114–O99": 0.99, "H100–N105": 1.02, "O113–H114": 1.67, "O99–H100": 2.18, "Si101–N105": 2.15}, "bonded_neighbours_Å": {"O99": "H114 0.99, Si79 1.60", "H100": "N105 1.02", "Si101": "H103 1.49, H102 1.51, O92 1.67, O113 1.69, N105 2.15", "N105": "H100 1.02, C106 1.47, C104 1.47, Si101 2.15", "O113": "H115 0.97, Si101 1.69", "H114": "O99 0.99"}, "bader_charges_e": {"O99": -1.51, "H100": 0.44, "Si101": 2.96, "N105": -1.23, "O113": -1.49, "H114": 0.7}, "gap_eV": {"r²SCAN+rVV10": 4.75, "HSE06-D3(BJ)": 5.58}, "dipole_e_Å": -0.39}, {"state": "saddle 2", "is": "a saddle", "energy_eV": -0.72, "lengths_Å": {"Si101–O113": 1.65, "H114–O99": 0.98, "H100–N105": 1.01, "O113–H114": 1.74, "O99–H100": 2.34, "Si101–N105": 3.48}, "angles_deg": {"H114–O113–Si101": 127, "N105–Si101–O113": 82, "O113–H114–O99": 175, "H100–O99–H114": 91, "O99–H100–N105": 125, "Si101–N105–H100": 102}, "bonded_neighbours_Å": {"O99": "H114 0.98, Si79 1.60", "H100": "N105 1.01", "Si101": "H103 1.46, H102 1.48, O92 1.64, O113 1.65", "N105": "H100 1.01, C106 1.45, C104 1.45", "O113": "H115 0.98, Si101 1.65", "H114": "O99 0.98"}, "bader_charges_e": {"O99": -1.51, "H100": 0.41, "Si101": 2.93, "N105": -1.15, "O113": -1.5, "H114": 0.71}, "gap_eV": {"r²SCAN+rVV10": 3.45, "HSE06-D3(BJ)": 4.39}, "dipole_e_Å": -0.47}, {"state": "intermediate 3", "is": "a minimum", "energy_eV": -0.72, "lengths_Å": {"Si101–O113": 1.65, "H114–O99": 0.98, "H100–N105": 1.01, "O113–H114": 1.74, "O99–H100": 2.43, "Si101–N105": 3.77}}, {"state": "the path's end", "is": "a minimum", "energy_eV": -0.78, "lengths_Å": {"Si101–O113": 1.65, "H114–O99": 0.98, "H100–N105": 1.01, "O113–H114": 1.73, "O99–H100": 2.57, "Si101–N105": 4.71}, "bonded_neighbours_Å": {"O99": "H114 0.98, Si79 1.60", "H100": "N105 1.01", "Si101": "H103 1.47, H102 1.48, O92 1.64, O113 1.65", "N105": "H100 1.01, C106 1.45, C104 1.45", "O113": "H115 0.98, Si101 1.65", "H114": "O99 0.98"}, "bader_charges_e": {"O99": -1.51, "H100": 0.44, "Si101": 2.94, "N105": -1.18, "O113": -1.51, "H114": 0.7}, "gap_eV": {"r²SCAN+rVV10": 3.34, "HSE06-D3(BJ)": 4.29}, "dipole_e_Å": -0.55}, {"state": "the surface after the step", "is": "a minimum", "lengths_Å": {"Si101–O113": 1.64, "H114–O99": 0.98, "O113–H114": 1.76}, "stiff_vibrations_per_cm": [2250, 2286, 3403, 3468], "bonded_neighbours_Å": {"O99": "H114 0.98, Si79 1.60", "Si101": "H103 1.47, H102 1.48, O92 1.64, O113 1.64", "O113": "H115 0.98, Si101 1.64", "H114": "O99 0.98"}, "bader_charges_e": {"O99": -1.51, "Si101": 2.94, "O113": -1.52, "H114": 0.71}, "gap_eV": {"r²SCAN+rVV10": 6.23, "HSE06-D3(BJ)": 7.2}, "band_edges_from_the_vacuum_eV": {"r²SCAN+rVV10": {"highest_filled": -8.05, "lowest_empty": -1.82}, "HSE06-D3(BJ)": {"highest_filled": -8.82, "lowest_empty": -1.62}}, "dipole_e_Å": -0.43}, {"state": "the leaving gas", "is": "a molecule of C₂H₇N", "lengths_Å": {"H100–N105": 1.01}, "bonded_neighbours_Å": {"H100": "N105 1.01", "N105": "H100 1.01, C104 1.45, C106 1.45"}, "bader_charges_e": {"H100": 0.4, "N105": -1.14}, "homo_lumo_gap_eV": {"r²SCAN+rVV10": 5.12, "HSE06-D3(BJ)": 5.59}}]}, "structures": {"about": "Positions in Å of the reacting groups and the atoms that hold them, with the vacuum along +z. The slab is periodic in its plane, so two bonded atoms may be printed a cell apart. The minima and saddles are r²SCAN+rVV10's.", "the path's start": "Si79 11.22 6.50 14.88; O92 11.25 0.96 15.77; O99 11.07 5.24 15.85; H100 11.63 4.42 16.06; Si101 12.24 1.56 16.91; H102 11.65 1.45 18.26; H103 13.48 0.75 16.83; C104 13.08 3.94 17.85; N105 12.70 3.23 16.62; C106 13.76 3.36 15.61; H107 12.26 3.89 18.58; H108 13.99 3.53 18.31; H109 13.26 5.00 17.62; H110 14.73 2.98 15.97; H111 13.48 2.82 14.70; H112 13.89 4.42 15.34; O113 9.66 3.11 17.52; H114 9.55 3.23 18.47; H115 8.79 2.80 17.20", "saddle 1": "Si79 11.22 6.45 14.87; O92 11.21 1.01 15.79; O99 11.09 5.15 15.78; H100 11.75 4.20 16.15; Si101 12.18 1.64 16.92; H102 11.63 1.50 18.28; H103 13.49 0.95 16.81; C104 12.99 4.02 17.89; N105 12.60 3.37 16.62; C106 13.71 3.47 15.64; H107 12.15 3.98 18.59; H108 13.86 3.53 18.34; H109 13.24 5.06 17.69; H110 14.63 3.04 16.03; H111 13.44 2.95 14.72; H112 13.88 4.53 15.41; O113 9.77 3.13 17.63; H114 9.70 4.09 17.64; H115 8.90 2.83 17.32", "saddle 2": "Si79 11.32 6.40 14.92; O92 11.22 0.79 15.79; O99 11.87 5.22 15.85; H100 13.68 3.78 15.51; Si101 11.02 1.62 17.19; H102 9.98 0.91 17.97; H103 12.29 1.72 17.91; C104 14.33 3.74 17.42; N105 14.00 3.08 16.17; C106 15.14 2.35 15.64; H107 13.49 4.36 17.75; H108 14.52 2.99 18.20; H109 15.23 4.38 17.36; H110 15.39 1.52 16.31; H111 14.89 1.93 14.66; H112 16.05 2.97 15.53; O113 10.44 3.14 16.86; H114 11.32 4.47 16.17; H115 9.47 3.13 16.70", "the path's end": "Si79 11.32 6.39 14.91; O92 11.23 0.78 15.78; O99 11.90 5.20 15.82; H100 14.27 4.37 15.26; Si101 11.38 1.82 17.04; H102 10.97 1.09 18.26; H103 12.76 2.32 17.10; C104 15.51 5.51 16.40; N105 15.18 4.28 15.71; C106 16.19 3.89 14.75; H107 14.66 5.83 17.00; H108 16.35 5.33 17.08; H109 15.79 6.33 15.72; H110 17.11 3.65 15.29; H111 15.88 2.99 14.21; H112 16.44 4.68 14.01; O113 10.43 3.14 16.79; H114 11.30 4.50 16.16; H115 9.46 3.01 16.69"}, "run_times": ["search for the lowest product with the learned potential PET-MAD and D3(BJ), 2 runs (115 to 122 atoms): 470 to 1,046 s each on 16 vCPUs (AMD EPYC, Intel Xeon).", "first guesses at the step's saddles with the learned potential PET-MAD and D3(BJ), 2 runs (115 to 122 atoms): 454 to 489 s each on 16 vCPUs (AMD EPYC).", "relaxations with a learned potential, and not DFT, 3 runs (105 to 115 atoms): 22 to 56 s each on one shared H100.", "checks of the proposed structures with the learned potential PET-MAD and D3(BJ), 3 runs (115 to 122 atoms): 62 to 342 s each on 8 vCPUs (AMD EPYC, Intel Xeon).", "search for the step's paths with the learned potential PET-MAD and D3(BJ) (115 atoms): 5,873 s on 16 vCPUs (AMD EPYC).", "searches for saddles and their ends with a learned potential, and not DFT, 3 runs (115 atoms): 30 to 88 s each on one shared H100.", "single points of a molecule or a capped cluster in HSE06-D3(BJ), ωB97M-V, r²SCAN+rVV10, in a triple-zeta basis, in PySCF, 9 runs (3 to 23 atoms): 15 to 176 s each on 8 vCPUs (AMD EPYC, Intel Xeon).", "CCSD(T) of a molecule or a capped cluster in a triple-zeta basis, with MP2 in a quadruple-zeta one, in PySCF, 6 runs (20 to 23 atoms): 316 to 872 s each on 16 vCPUs (AMD EPYC, Intel Xeon).", "CCSD(T) of a molecule or a capped cluster in a triple-zeta basis, with MP2 in a quadruple-zeta one, in PySCF, 3 runs (3 to 13 atoms): 9 to 69 s each on 8 vCPUs (AMD EPYC, Intel Xeon)."]}